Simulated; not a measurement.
{"formula": "HfTi2AuC", "space_group": "P4/mmm", "property": "optical response and colour of a metal", "method": {"name": "r²SCAN", "program": "dft", "known_error": "In our tests on 21 metals, its reflectance near 633 nm missed the measured one by 4 percentage points in the median, but by 19 to 28 in copper, TiN and AuAl₂, and in an earlier test by 38 in VN."}, "notes": ["The spectrum is that of independent particles, without local fields or spin–orbit coupling. The free electrons' damping isn't calculated, but taken as 0.1 eV. The transitions between bands are smeared by 0.1 eV, and their lifetimes, which would smooth peaks and dips, are left out.", "A reflectance is a flat surface's at normal incidence, and the colour is that of its mirror reflection in daylight. They and ε are means over polarisations. The film is free-standing and has that mean ε, and the sunlight is AM1.5G. The sphere is far smaller than the wavelength, and a value for a range is a mean over photon energy.", "r²SCAN puts the filled d bands of Au too high, so any transitions from them begin too low, in a true metal by some tenths of an eV.", "The lowest plasmon is taken as the first energy at which ε₁ rises through zero with an ε₂ under 2, or under 5 if that zero is sharp. The strongest peak of energy loss can lie far higher. Over 8 eV ε₁ often grazes zero, so the plasmon can be many eV wide, and another zero could have counted. Its energy hasn't been tested against measurement."], "structure": {"cell": {"a": 4.185, "c": 4.421}, "sites": [["Hf", "1a", 0, 0, 0], ["Ti", "2e", 0, 0.5, 0.5], ["Au", "1c", 0.5, 0.5, 0], ["C", "1b", 0, 0, 0.5]], "relaxed_in": "r²SCAN", "starting_structure": "a calculated one from the Alexandria database"}, "values": {"unscreened_plasma_energy_of_free_electrons_eV": 2.76, "least_unscreened_plasma_energy_over_polarisations_eV": 2.51, "polarisation_of_plasmon_and_onset": "across c", "lowest_plasmon_eV": 13.69, "interband_onset_eV": null, "reflectance_percent": {"450 nm": 53, "550 nm": 48, "633 nm": 50, "650 nm": 50}, "permittivity_at_633_nm": {"ε1": 8.9, "ε2": 21}, "interband_ε2": {"0.5 eV": 18, "0.75 eV": 14, "1 eV": 20, "1.25 eV": 22, "1.5 eV": 21, "2 eV": 21, "3 eV": 12, "5 eV": 8.5}, "colour_CIELAB": {"L*": 76, "a*": 1, "b*": -3, "C*": 3}, "sunlight_absorbed_by_an_opaque_piece_percent": 50, "daylight_through_a_10_nm_film_percent": 22, "width_of_hyperbolic_range_eV": 0.0, "absorption_of_a_small_sphere_in_water_um2_per_um3": {"400 to 700 nm": 13, "700 to 1350 nm": 4.2}, "mean_interband_ε2_from_800_to_2500_nm": 18}, "ground_state": {"method": "r²SCAN", "program": "dft", "energy_above_hull_meV_per_atom": 33, "magnetic_order": "none"}, "notes_on_the_results": {"notes": ["The free electrons' plasma energy is 2.76 eV (2.9 across c and 2.5 along c). The plasmon is given for light polarised across c, where the crystal conducts best. That polarisation's ε₁ first rises through zero at 0.59 eV, but with an ε₂ of 22 that is too damped to count as a plasmon. The lowest zero that is sharp, or has little loss, is the plasmon at 13.69 eV.", "Up to 8 eV, the mean ε₂ of the transitions between bands has local peaks of 22 at 1.7 eV and 14 at 4.1 eV. For light polarised across c, the ε₂ of the transitions between bands is already over 1 at 0.3 eV, the lowest energy that is looked at, so no onset is given. A clear window, in which it stays under 1 just above the plasmon, is looked for only where the plasmon lies under 5 eV.", "At 633 nm, depending on the polarisation, it reflects 47% across c and 55% along c, a contrast of 8 points.", "Between 0.5 and 5 eV, a small sphere of it in water absorbs with its most prominent peak at 3.20 eV, where its cross-section for each volume is 29 μm² per μm³ and ε is 1.8 + 7.7i for the polarisation that absorbs most. By 5 eV that cross-section has risen further, to 47. The sphere's plasmon needs ε₁ near −3.5 and a small ε₂.", "From 5.44 eV to 6.40 eV, ε₁ is negative for one polarisation and positive for another, and that is the widest of several such stretches. But to count as hyperbolic it has to be larger in size than ε₂ in both, and no such range is 0.05 eV wide. Within that stretch it comes nearest at 5.80 eV, where ε is −2.2 + 8.9i across c and 3.5 + 8.0i along c."]}, "run_times": {"this_property": ["r²SCAN single point with independent-particle optics (5 atoms, 768 k-points, 384-point k-mesh for the optics, 77 bands, k·p interpolation between the k-points): 36 s on 4 vCPUs (AMD EPYC)."]}}